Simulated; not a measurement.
{"formula": "KVOBr4", "space_group": "C2", "property": "one free layer's structure and bands, and the energy to peel it off the crystal", "method": {"name": "r²SCAN+rVV10, with HSE06 for the gap that is marked so", "program": "dft", "known_error": "In our tests its exfoliation energies lay within the wide scatter of measurements for three crystals and 35% under the one measurement for a fourth, the gaps of 11 monolayers were on average a fifth narrower than tunnelling spectra give on a substrate (which itself narrows them), and the ionisation energies of three dichalcogenides were within 0.15 eV of the usual values on a substrate, so that with the narrow gaps their affinities came out 0.4 to 0.6 eV too large, while wide-gap BN's ionisation energy was 1.5 eV too small. Those tests were all without HSE06."}, "notes": ["X lies along the layer's a, and Y along its b.", "The layer's values leave out spin–orbit coupling.", "The shortest contact between the crystal's layers is Br–Br.", "The layer was relaxed with about 14 Å of vacuum between its images, keeping its symmetry, and wasn't tested for distortions or unstable vibrations. Its cell is converged to about 0.3% by its stress, with any steps made between relaxations in fixed cells.", "The space group and the ground state are the bulk crystal's, as are the sizes of the errors in the later notes, though their warnings about the method hold for the layer too."], "caution": "Some of these results are doubtful; see the notes after them.", "structure": {"free_layer": {"layer_group_in_its_standard_setting": "pm2m", "cell": {"a": 4.073, "b": 7.328, "gamma": 90.0}, "columns": ["element", "x", "y", "height_Å"], "atoms": [["K", 0.0085, 0.0, 0.0], ["V", 0.6039, 0.5, 0.0], ["O", 0.9916, 0.5, 0.0], ["Br", 0.5048, 0.2696, -1.721], ["Br", 0.5048, 0.7304, -1.721], ["Br", 0.5048, 0.2696, 1.721], ["Br", 0.5048, 0.7304, 1.721]], "relaxed_in": "r²SCAN+rVV10"}, "bulk_crystal": {"cell": {"a": 12.672, "b": 4.078, "c": 7.344, "beta": 107.56}, "sites": [["K", "2a", 0, 0, 0], ["V", "2b", 0, 0.4035, 0.5], ["O", "2b", 0, 0.0161, 0.5], ["Br", "4c", 0.139, 0.5045, 0.3399], ["Br", "4c", 0.1449, 0.5022, 0.8045]], "relaxed_in": "r²SCAN+rVV10", "starting_structure": "a calculated one from the Alexandria database"}}, "values": {"exfoliation_energy_meV_per_Å2": 14.9, "exfoliation_energy_meV_per_atom": 64, "layer_band_gap_eV": 0.88, "layer_gap_is_direct": null, "layer_least_direct_gap_eV": 0.97, "layer_least_direct_gap_at": "X", "layer_band_gap_hse06_eV": 1.84, "layer_ionisation_energy_eV": 7.1, "layer_electron_affinity_eV": 6.22, "layer_magnetic_order": "none", "layer_thickness_between_outermost_nuclei_Å": 3.44, "layer_strain_when_freed_percent": {"least": -0.2, "greatest": -0.1}, "layer_spacing_in_the_crystal_Å": 6.04, "shortest_contact_between_layers_Å": 3.69}, "ground_state": {"method": "r²SCAN+rVV10", "program": "dft", "energy_above_hull_meV_per_atom": 15, "magnetic_order": "none"}, "notes_on_the_results": {"notes": ["The layer's gap comes out indirect, with its valence top at X and its conduction bottom at Γ, but by under 0.1 eV, too little for the method to settle.", "In HSE06, by the DFT code, at the same positions and without spin–orbit coupling, the layer's gap is 1.84 eV, direct or nearly so. The crystal's gap in HSE06 is 1.89 eV.", "The remaining notes are on the crystal's structure and ground state.", "At its size, the gap in r²SCAN+rVV10 is typically 20 to 40% too narrow, by our tests, and can be under half the real one."]}, "run_times": {"this_property": ["r²SCAN+rVV10 single point, 7 runs (7 atoms): from 16 s (40 k-points, cell with vacuum) to 30 s (240 k-points) on 4 vCPUs (Intel Xeon), summing to 2.9 min.", "r²SCAN+rVV10 single point (7 atoms, 240 k-points): 6 s on 16 vCPUs (AMD EPYC).", "r²SCAN+rVV10 relaxation in a fixed cell, 4 runs (7 atoms, 40 k-points, cell with vacuum): from 6 s to 13 s (both of those: 5 steps) on 16 vCPUs, summing to 36 s.", "r²SCAN+rVV10 single point with band energies, 2 runs (7 atoms, 40 k-points, cell with vacuum): 9 s (bands at 65 k-points) and 23 s (bands at 92 k-points) on 16 vCPUs.", "r²SCAN+rVV10 single point with band energies (7 atoms, 40 k-points, bands at 20 k-points, cell with vacuum): 25 s on 4 vCPUs (Intel Xeon).", "HSE06 single point with band energies (7 atoms, 30 k-points, bands at 8 k-points): 25 s on 32 vCPUs (Intel Xeon).", "HSE06 single point with band energies (7 atoms, 100 k-points, bands at 2 k-points): 12 s on 16 vCPUs (AMD EPYC).", "Together these used 50 vCPU-minutes."]}}